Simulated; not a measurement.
{"material": "amorphous Hf₅₅Al₂₅Si₁₃Ti₇ oxide", "nominal_atomic_percent": {"Al": 8.7, "Hf": 19.13, "O": 65.22, "Si": 4.52, "Ti": 2.43}, "how_its_cells_were_made": "The learned potential PET-MAD-S 1.6 cooled 6 melts of about 99 atoms (starting temperature 3600 to 4300 K) at 80 to 96 K/ps, with its pressure corrected to DFT's, to 45% of their starting temperature, and then to 300 K in a few ps. VASP, in r²SCAN+rVV10 without spin, then relaxed each glass's atoms and volume at 0 K. Springs kept the hot anions from pairing. So fast a quench leaves more disorder than a real glass has, and the composition may really crystallise or unmix.", "cell": "Number 2 of 6. One cell's values scatter about the glass's.", "atoms_in_the_cell": {"Al": 10, "Hf": 19, "O": 67, "Si": 4, "Ti": 3}, "structure": {"method": "A learned potential's quench, last relaxed in r²SCAN+rVV10 by our DFT code.", "cubic_cell_side_angstrom": 10.719, "positions_angstrom": {"Al": [[3.96, 0.04, 1.85], [5.49, 8.65, 10.64], [7.14, 10.69, 0.69], [0.18, 9.34, 4.49], [8.61, 5.07, 10.61], [5.96, 5.72, 1.53], [8.34, 9.81, 3.85], [4.73, 10.63, 7.9], [8.81, 8.63, 6.8], [6.85, 6.96, 4.71]], "Hf": [[2.41, 5.15, 7.08], [4.69, 7.7, 7.4], [10.47, 1.83, 2.99], [10.54, 7.03, 9.64], [4.55, 2.98, 0.7], [1.1, 4.48, 1.1], [2.59, 9.63, 10.04], [2.17, 2.02, 7.72], [10.19, 2.69, 6.74], [2.36, 3.06, 4.18], [7.88, 7.97, 1.45], [8.36, 4.05, 4.52], [3.57, 9.01, 4.81], [5.63, 1.37, 3.83], [10.17, 1.3, 9.61], [0.42, 6.13, 3.99], [5.36, 3.62, 6.18], [7.29, 2.29, 8.86], [7.72, 5.66, 7.38]], "O": [[4.18, 5.14, 5.76], [5.9, 7.45, 1.15], [1.75, 9.64, 5.24], [2.01, 9.0, 8.3], [5.78, 6.07, 3.3], [8.2, 0.82, 10.09], [4.67, 5.17, 0.26], [6.63, 3.88, 7.78], [3.26, 0.56, 8.52], [5.58, 2.22, 9.96], [7.71, 8.09, 3.61], [3.75, 6.12, 8.5], [6.91, 1.5, 1.75], [4.88, 9.22, 8.98], [7.86, 3.45, 10.71], [9.68, 2.48, 4.77], [5.97, 1.07, 7.32], [3.19, 0.85, 0.38], [4.42, 1.77, 2.31], [5.23, 7.57, 5.32], [1.25, 8.14, 0.02], [5.31, 10.21, 0.83], [1.0, 3.82, 7.59], [4.23, 2.27, 4.98], [10.06, 8.3, 8.02], [1.33, 6.16, 2.14], [0.16, 2.16, 0.92], [2.87, 7.34, 6.35], [0.25, 7.55, 5.42], [9.51, 7.65, 0.43], [0.69, 3.87, 3.06], [8.31, 1.53, 6.98], [8.05, 7.21, 6.14], [3.65, 3.4, 7.46], [0.36, 8.26, 3.04], [1.48, 2.21, 5.79], [4.49, 10.34, 3.59], [4.44, 9.65, 6.5], [2.53, 3.07, 0.92], [7.09, 0.14, 4.86], [10.33, 5.09, 0.03], [1.43, 2.38, 9.58], [1.69, 1.5, 3.14], [2.16, 5.54, 10.44], [7.49, 9.69, 7.27], [3.08, 7.46, 3.5], [8.68, 3.2, 2.53], [3.54, 4.52, 3.16], [8.74, 5.93, 9.08], [10.05, 10.66, 3.44], [6.23, 6.78, 8.05], [6.69, 2.8, 4.75], [7.97, 9.97, 2.1], [2.74, 9.48, 1.65], [0.97, 0.13, 10.52], [3.79, 7.72, 10.56], [9.35, 9.52, 5.38], [6.09, 3.86, 1.84], [9.27, 5.65, 3.81], [9.32, 2.89, 8.76], [6.81, 5.19, 5.45], [1.66, 5.0, 5.16], [7.24, 9.08, 10.55], [0.21, 1.02, 7.8], [7.72, 5.8, 1.18], [9.12, 4.39, 6.38], [1.06, 6.43, 7.96]], "Si": [[1.73, 1.65, 0.31], [3.6, 6.15, 10.13], [7.46, 3.0, 1.52], [7.3, 0.36, 6.51]], "Ti": [[4.1, 5.97, 4.04], [1.69, 8.01, 1.84], [1.19, 8.01, 7.01]]}}, "density": {"method": "The volume that VASP's r²SCAN+rVV10 gave after the learned potential's quench.", "known_error": "It was 4% from the measured density (root mean square) in 45 oxide glasses and dense films.", "g_per_cm3": 6.73}, "thermal_conductivity": {"method": "Calculated by the harmonic theory of Allen and Feldman, in r²SCAN+rVV10 without spin, by our plane-wave PAW DFT code. That relaxed the cell's atoms again at its volume, to 0.003 eV/Å, and found its force constants by perturbation theory, at 500 eV and Γ. They were interpolated to 4×4×4 wavevectors, with the long-ranged forces of the Born charges. A mode's diffusivity sums its couplings to the others by the heat flux, and we gave that sum's delta function a Gaussian's standard deviation of 1.3 meV, which is four spacings of the lower half of the modes. The modes have Bose–Einstein statistics, and the structure is frozen at every temperature. Anharmonicity, the long free paths of sound waves, any electrons' heat and a film's interfaces are left out.", "known_error": "It usually reads low, and it failed its check on films. For about 55 bulk oxide glasses at room temperature, it gave a median 0.8 of the measured value, and 0.65 to 1.1 for eight in ten. About a quarter of those were measured as diffusivities, which we multiplied by our own heat capacities. For 19 oxide and nitride films the median was 0.8 too, but that range was 0.5 to 1.6, and it predicted the changes between one laboratory's films no better than assuming none. In–Zn and In–Ga–Zn oxides read 0.45 to 0.75, and no oxide of Hf or Zr could be checked. Other temperatures are nearly unchecked, and the cold values can be much lower still, as Si₃N₄'s was at 100 K.", "at_300_k_w_per_m_k": 0.811, "along_x_y_and_z_at_300_k_w_per_m_k": [0.867, 0.769, 0.797], "by_temperature_w_per_m_k": {"100 K": 0.35, "150 K": 0.51, "200 K": 0.639, "250 K": 0.737, "300 K": 0.811, "400 K": 0.907, "500 K": 0.963, "600 K": 0.997}}, "dielectric_response": {"method": "Perturbation theory in r²SCAN+rVV10 by our DFT code, on a shifted 2×2×2 mesh, with the ions' part from the harmonic modes at Γ. One soft mode can dominate that part in a cell.", "known_error": "These weren't themselves checked against measurements. In 356 oxide cells both constants were a median 2% above those of a method in VASP, whose static constant erred by about 25% against measured oxides. That one was 1.6 to 1.8 times too high for five of nine films with much La or Zr, and only 0.4 to 0.6 of the four highest measured constants, those of Nb₂O₅, SrTa₂O₆, LaLuO₃ and a bismuth borate.", "electronic_dielectric_constant": 3.79, "static_dielectric_constant": 14.3, "mean_born_charges_e": {"Al": 3.03, "Hf": 4.83, "O": -2.23, "Si": 3.44, "Ti": 4.52}}, "run_times": ["r²SCAN+rVV10 relaxation, perturbation theory with a field and Allen–Feldman sums in our DFT code (103 atoms): 776 s on 16 vCPUs (AMD EPYC)."]}